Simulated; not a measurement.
{"formula": "LiAc2TaS6", "space_group": "R-3", "property": "electric field gradients and quadrupole couplings", "method": {"name": "r²SCAN", "program": "dft", "known_error": "In our tests on 74 crystals, 83 quadrupole couplings of various elements lay typically 10% from the measured ones, and within 25% four times in five, though small ones can be far off."}, "notes": ["The gradients are for atoms at rest. Vzz is the tensor's principal value of largest size. A coupling is the size of eQVzz/h, for the isotope's tabulated quadrupole moment Q (Stone, IAEA, INDC(NDS)-0833, 2021).", "Spin–orbit coupling is left out, which can move the gradients at and beside Ta. In our tests it moved some heavy elements' by next to nothing, and Bi's in Bi₂Se₃ by over half.", "We haven't compared a gradient at Ac with measurement, so the known error doesn't cover it.", "The remaining notes are on the crystal's structure and ground state.", "The gap in r²SCAN is typically 20 to 30% too narrow, by our tests."], "values": {"sites": {"Li": {"Vzz_1e21_V_per_m2": 0.0}, "Ac": {"Vzz_1e21_V_per_m2": 15.3, "asymmetry": 0.0}, "Ta": {"Vzz_1e21_V_per_m2": 4.41, "asymmetry": 0.0, "isotope": "181Ta", "quadrupole_coupling_size_MHz": 338, "highest_NQR_line_MHz": 72.4}, "S": {"Vzz_1e21_V_per_m2": 2.39, "asymmetry": 0.72, "isotope": "33S", "quadrupole_coupling_size_MHz": 4.02, "highest_NQR_line_MHz": 2.18}}}, "structure": {"cell": {"a": 6.993, "c": 15.936}, "sites": [["Li", "3a", 0, 0, 0], ["Ac", "6c", 0, 0, 0.2468], ["Ta", "3b", 0, 0, 0.5], ["S", "18f", 0.0123, 0.4285, 0.2521]], "relaxed_in": "r²SCAN", "starting_structure": "a calculated one from the Alexandria database"}, "ground_state": {"method": "r²SCAN", "program": "dft", "energy_above_hull_meV_per_atom": 10, "magnetic_order": "none"}, "notes_on_the_results": {"notes": ["At Li, Vzz is under 0.005 in size, and is counted as zero."]}, "run_times": {"this_property": ["r²SCAN single point with electric field gradients (10 atoms, 162 k-points): 13 s on 4 vCPUs (Intel Xeon)."]}}